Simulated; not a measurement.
{"formula": "CaLa3Fe", "space_group": "Pm-3m", "property": "Bader charges", "method": {"name": "r²SCAN, with Bader's analysis of the density", "program": "our DFT code", "known_error": "In our tests on over 100 crystals, our DFT code's and VASP's mean charges of an element differed by 0.01 e in the median, and by about 0.3 e at most, in perchlorates, where our DFT code's match a calculation with all the electrons."}, "notes": ["A Bader charge is not an oxidation state: in a salt it's usually smaller, and in an alloy it also counts how the atoms share the space.", "Our own script averages the atoms' charges, and gives any maximum of the density on a bond between two like atoms of a non-metal or metalloid to those atoms.", "Electrons between the atoms, as in an electride, count as an atom's unless the density has a maximum there.", "The remaining notes are on the crystal's structure and ground state.", "r²SCAN puts the magnetic metals Cr, Fe and Co too low in energy beside many of their compounds, so one that has been made can seem unstable, most of all where that element is among its competing phases.", "r²SCAN can give a metal moments that are too large, or that the real one lacks, and can choose the wrong order."], "structure": {"cell": {"a": 5.58}, "sites": [["Ca", "1a", 0, 0, 0], ["La", "3c", 0, 0.5, 0.5], ["Fe", "1b", 0.5, 0.5, 0.5]], "relaxed_in": "r²SCAN", "starting_structure": "a calculated one from the Alexandria database"}, "values": {"mean_charges_e": {"Ca": 0.65, "La": 0.34, "Fe": -1.65}, "mean_basin_volumes_Å3": {"Ca": 28.1, "La": 38.8, "Fe": 29.1}}, "ground_state": {"method": "r²SCAN", "program": "our DFT code", "energy_above_hull_meV_per_atom": 162, "magnetic_order": "antiferromagnetic"}, "run_times": {"this_property": ["Our DFT code, r²SCAN single point with Bader charges (10 atoms, 7×7×7 k-mesh, spin-polarised): 60 s on 4 vCPUs (AMD EPYC)."]}}